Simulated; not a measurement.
{"formula": "La2PtGe", "space_group": "P2_1/m", "property": "plasma frequency and Fermi velocity", "method": {"name": "r²SCAN", "program": "The DFT code and BoltzTraP2 26.3.1", "known_error": "In our tests on 28 metals, its plasma frequencies missed the measured ones by 13% in the median and were mostly too high, most of all in the magnets Fe and FeSn, at 1.7 and 2.6 times the measured."}, "notes": ["BoltzTraP2 interpolated the bands from 1998 irreducible k-points. The sums over the Fermi surface are at 300 K, without spin–orbit coupling. The plasma frequency is Drude's, unscreened. All electrons are taken to have one mean free path λ, which isn't calculated. Correlations that make electrons heavier are left out."], "structure": {"cell": {"a": 6.086, "b": 4.451, "c": 8.441, "beta": 110.53}, "sites": [["La", "2e", 0.2279, 0.25, 0.4435], ["La", "2e", 0.2274, 0.25, 0.9156], ["Pt", "2e", 0.6612, 0.25, 0.2928], ["Ge", "2e", 0.6677, 0.25, 0.7947]], "relaxed_in": "r²SCAN", "starting_structure": "a calculated one from the Alexandria database"}, "values": {"plasma_frequency_eV": 2.18, "rms_fermi_velocity_1e5_m_per_s": 4.04, "resistivity_times_mean_free_path_1e-16_ohm_m2": 44.1, "lowest_plasma_frequency_eV": 1.36, "highest_plasma_frequency_eV": 2.62, "resistivity_times_mean_free_path_along_best_axis_1e-16_ohm_m2": 31.6, "resistivity_times_mean_free_path_along_worst_axis_1e-16_ohm_m2": 99.0}, "ground_state": {"method": "r²SCAN", "program": "dft", "energy_above_hull_meV_per_atom": 36, "magnetic_order": "none"}, "notes_on_the_results": {"notes": ["The plasma frequency is 2.62 eV along c, 2.35 along b and 1.36 normal to the bc plane, with a root mean square of 2.18. On their own k-mesh, these sums have 0.30 states per eV and atom at the Fermi level.", "The resistivity times λ is 31.6 × 10⁻¹⁶ Ω m² along c, 38.0 along b and 99.0 normal to the bc plane, with a harmonic mean of 44.1."]}, "run_times": {"this_property": ["r²SCAN single point with band energies, 8 runs (8 atoms, 240 k-points): from 14 s (bands at 104 k-points) to 42 s (bands at 999 k-points) on 16 vCPUs (AMD EPYC), summing to 3.6 min.", "BoltzTraP2, band interpolation and Boltzmann transport, 4 runs (8 atoms): from 2 s (7 bands, 104 irreducible k-points) to 16 s (7 bands, 1,998 irreducible k-points) on 4 vCPUs (AMD EPYC), summing to 23 s.", "Together these used 59 vCPU-minutes."]}}